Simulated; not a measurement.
{"formula": "HfRuAl3", "space_group": "Pm-3m", "property": "Bader charges", "method": {"name": "r²SCAN, with Bader's analysis of the density", "program": "our DFT code", "known_error": "In our tests on over 100 crystals, our DFT code's and VASP's mean charges of an element differed by 0.01 e in the median, and by about 0.3 e at most, in perchlorates, where our DFT code's match a calculation with all the electrons."}, "notes": ["Sites are numbered by element in the order of the structure's list, and are given only where an element's atoms differ by 0.05 e or more.", "A Bader charge is not an oxidation state: in a salt it's usually smaller, and in an alloy it also counts how the atoms share the space.", "Our own script averages the atoms' charges, and gives any maximum of the density on a bond between two like atoms of a non-metal or metalloid to those atoms.", "Electrons between the atoms, as in an electride, count as an atom's unless the density has a maximum there.", "The values leave out spin–orbit coupling."], "values": {"mean_charges_e": {"Hf": 1.26, "Ru": -4.29, "Al": 1.01}, "charges_of_unlike_sites_e": {"Al1": -0.68, "Al2": 1.22}, "mean_basin_volumes_Å3": {"Hf": 15.5, "Ru": 32.2, "Al": 10.9}}, "structure": {"cell": {"a": 6.224}, "sites": [["Hf", "3c", 0, 0.5, 0.5], ["Ru", "3d", 0.5, 0, 0], ["Al", "1b", 0.5, 0.5, 0.5], ["Al", "8g", 0.2135, 0.2135, 0.2135]], "relaxed_in": "r²SCAN", "starting_structure": "a calculated one from the Alexandria database"}, "ground_state": {"method": "r²SCAN", "program": "our DFT code", "energy_above_hull_meV_per_atom": 98, "magnetic_order": "none"}, "run_times": {"this_property": ["Our DFT code, r²SCAN single point with Bader charges (15 atoms, 500 k-points): 89 s on 4 vCPUs (Intel Xeon)."]}}